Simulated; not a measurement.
{"formula": "Zn2GeTe4", "space_group": "I-42m", "property": "piezoelectric response", "method": {"name": "r²SCAN+rVV10, from the Berry phases and stresses of strained cells, the Born charges and the vibrations at Γ, at 0 K, with the response to a field in r²SCAN", "program": "dft", "known_error": "In our tests of r²SCAN on three crystals like wurtzite, d₃₃ was 2 to 20% from the measured one, and a soft crystal's coefficients, or those whose electrons' and atoms' parts largely cancel, can be much further off."}, "notes": ["The coefficients are the independent ones of one domain, in Voigt's notation, with x along a and y in the plane of a and b. e is for a held strain, and d for a free crystal. Both change sign in the inverted crystal.", "The values leave out spin–orbit coupling.", "The remaining notes are on the crystal's structure and ground state.", "Without spin–orbit coupling, a narrow gap in r²SCAN+rVV10 of a compound of Sb, Te, Hg or Tl can be too wide as well as too narrow.", "With spin–orbit coupling a gap in r²SCAN+rVV10 is usually too narrow, so it needn't be nearer the real one than the gap without."], "caution": "Some of these results are doubtful; see the notes after them.", "structure": {"cell": {"a": 6.056, "c": 11.534}, "sites": [["Zn", "4d", 0, 0.5, 0.25], ["Ge", "2a", 0, 0, 0], ["Te", "8i", 0.2398, 0.2398, 0.3828]], "relaxed_in": "r²SCAN+rVV10", "starting_structure": "a calculated one, made by putting other elements into a structure from the Materials Project or the Crystallography Open Database and relaxing it with the learned potential PET-OMat"}, "values": {"largest_longitudinal_e_C_per_m2": 0.06, "largest_longitudinal_d_pC_per_N": 1.1, "largest_shear_d_pC_per_N": 2.3, "size_of_hydrostatic_d_pC_per_N": 0.0, "largest_longitudinal_g_mV_m_per_N": 10.3, "largest_thickness_coupling_k2_percent": 0.0, "largest_shear_thickness_coupling_k2_percent": 0.1, "largest_clamped_film_e31f_C_per_m2": 0.05, "largest_harvesting_figure_GPa": 0.03, "e_C_per_m2": {"e14": -0.05, "e36": -0.05}, "d_pC_per_N": {"d14": -1.6, "d36": -2.3}, "elastic_constants_GPa": {"C11": 51.9, "C12": 18.8, "C13": 30.1, "C33": 53.2, "C44": 30.7, "C66": 22.5}}, "ground_state": {"method": "r²SCAN+rVV10", "program": "dft", "energy_above_hull_meV_per_atom": 17, "magnetic_order": "none"}, "notes_on_the_results": {"notes": ["The longitudinal e is largest in size along (x, y, z) = (0.58, 0.58, 0.58), at −0.06 C/m². Of that, +0.49 comes from the electrons with the atoms held, and −0.55 from the atoms' shifts.", "A plate's most nearly longitudinal thickness vibration has a coupling k² of under 0.1%, however the plate is cut. A shear thickness vibration's k² is up to 0.1%, with the normal along (x, y, z) = (0.74, 0.00, 0.68). Its motion is along (x, y, z) = (0.00, 1.00, 0.00), with an e of 0.05 C/m² in size and a stiffness at zero field of 26.2 GPa. The static permittivity along that normal is 11.8.", "In a film that its substrate holds in the plane, the transverse coefficient e₃₁,f, which is the charge on its faces for a stretch in the plane, is up to 0.05 C/m² in size, with the film's normal along c. With that normal, e₃₁,f is −0.05 C/m² for a stretch along (x, y, z) = (0.71, 0.71, 0.00), against +0.05 for one across that. Of the −0.05, +0.49 comes from the electrons with the atoms held, and −0.54 from the atoms' shifts, to which the vibration at 181 cm⁻¹ (76% Zn and 23% Te, by kinetic energy) gives −0.42. The harvesting figure e₃₁,f²/ε is under 0.1 GPa.", "In size, the largest longitudinal d is 1.1 pC/N, along (x, y, z) = (0.58, 0.58, 0.58). The largest voltage coefficient g of a plate with electrodes on its faces, which is d over the free crystal's permittivity, both along its normal, is 10.3 mV m/N, along (x, y, z) = (0.58, 0.58, 0.57). The largest shear coefficient of any cut is 2.3 pC/N in size, with the field along c, and the shear in the plane normal to the field. The crystal isn't polar, so an equal pressure on all sides gives no polarisation.", "No total e here reaches 0.1 C/m², and two programs' values can differ by 0.02 C/m², so e and the figures that follow from it are rough."]}, "run_times": {"this_property": ["r²SCAN+rVV10 finite-difference Γ-point phonons with their ground state (7 atoms, 5×5×5 k-mesh): 71 s on 4 vCPUs (AMD EPYC 9R45).", "r²SCAN DFPT permittivity and Born charges with their ground state (7 atoms, 5×5×5 k-mesh, 7×7×7 k-mesh for the density and further k-points of its own for the field's response): 37 s on 16 vCPUs (AMD EPYC).", "r²SCAN+rVV10 single point with Berry-phase polarisation, 5 runs (7 atoms, 6×6×6 k-mesh): 38 s to 2.5 min each on 4 vCPUs, summing to 7.7 min.", "Together these used 45 vCPU-minutes."]}}